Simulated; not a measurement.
{"formula": "Sr3Au2Bi2", "space_group": "C2/m", "property": "Bader charges", "method": {"name": "r²SCAN+rVV10, with Bader's analysis of the density", "program": "our DFT code", "known_error": "In our tests on over 100 crystals, our DFT code's and VASP's mean charges of an element differed by 0.01 e in the median, and by about 0.3 e at most, in perchlorates, where our DFT code's match a calculation with all the electrons."}, "notes": ["Sites are numbered by element in the order of the structure's list, and are given only where an element's atoms differ by 0.05 e or more.", "A Bader charge is not an oxidation state: in a salt it's usually smaller, and in an alloy it also counts how the atoms share the space.", "Our own script averages the atoms' charges, and gives any maximum of the density on a bond between two like atoms of a non-metal or metalloid to those atoms.", "Electrons between the atoms, as in an electride, count as an atom's unless the density has a maximum there.", "The values leave out spin–orbit coupling."], "structure": {"cell": {"a": 11.818, "b": 4.77, "c": 8.155, "beta": 108.87}, "sites": [["Sr", "2a", 0, 0, 0], ["Sr", "4i", 0.1664, 0, 0.6554], ["Au", "4i", 0.3101, 0, 0.0557], ["Bi", "4i", 0.4517, 0, 0.6692]], "relaxed_in": "r²SCAN+rVV10", "starting_structure": "a calculated one from the Alexandria database"}, "values": {"mean_charges_e": {"Sr": 1.39, "Au": -0.9, "Bi": -1.19}, "charges_of_unlike_sites_e": {"Sr1": 1.43, "Sr2": 1.38}, "mean_basin_volumes_Å3": {"Sr": 20.7, "Au": 31.1, "Bi": 46.6}}, "ground_state": {"method": "r²SCAN+rVV10", "program": "our DFT code", "energy_above_hull_meV_per_atom": 56, "magnetic_order": "none"}, "run_times": {"this_property": ["Our DFT code, r²SCAN+rVV10 single point with Bader charges (7 atoms, 480 k-points): 13 s on 16 vCPUs (AMD EPYC)."]}}